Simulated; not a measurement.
{"formula": "PdSi3P4", "space_group": "I-42m", "property": "band gap under pressure", "method": {"name": "r²SCAN, from cells of slightly less and more volume with the shape and atoms relaxed, at 0 K", "program": "dft", "known_error": "In our tests of r²SCAN on nine mostly stiff crystals without moments, the gap's dE/d ln V was on average 1.0 eV from the measured one and its dE/dP 7 meV per GPa, though a soft crystal's error per GPa can be many times that."}, "caution": "Some of these results are doubtful; see the notes after them.", "values": {"gap_slope_with_pressure_meV_per_GPa": -6.2, "gap_slope_with_log_volume_eV": 0.69, "least_direct_gap_slope_with_log_volume_eV": null, "hydrostatic_bulk_modulus_GPa": 110}, "structure": {"cell": {"a": 5.265, "c": 10.539}, "sites": [["Pd", "2a", 0, 0, 0], ["Si", "2b", 0, 0, 0.5], ["Si", "4d", 0, 0.5, 0.25], ["P", "8i", 0.2454, 0.2454, 0.3759]], "relaxed_in": "r²SCAN", "starting_structure": "a calculated one from the Alexandria database"}, "ground_state": {"method": "r²SCAN", "program": "dft", "energy_above_hull_meV_per_atom": 39, "band_gap_eV": 0.46, "magnetic_order": "none"}, "notes_on_the_results": {"notes": ["With 2% less and more volume (steps of 0.02 in ln V), and the shape and atoms relaxed, the pressure changes by +2.31 and −2.09 GPa, which is a bulk modulus of 110 GPa. Each 1% of volume changes a by 0.35% and c by 0.30%.", "The r²SCAN gap changes by −14 meV when squeezed and by +14 meV when stretched, so dE/d ln V is 0.69 eV and dE/dP is −6.2 meV per GPa.", "The least direct gap changes by +20 meV when squeezed and by −61 meV when stretched. Those make no single slope. The squeezed side alone gives a dE/d ln V of −1.02 eV and the stretched side −3.04, and neither counts as a result.", "A slope of under 1 eV in the volume is within the method's error, so even its sign is unsure.", "The remaining notes are on the crystal's structure and ground state.", "In r²SCAN, a gap as narrow as this crystal's is often half the real one, or less."]}, "run_times": {"this_property": ["r²SCAN relaxation in a fixed cell, 5 runs (8 atoms, 245 k-points): from 8 s (2 steps) to 13 s (3 steps) on 4 vCPUs (AMD EPYC), summing to 53 s.", "r²SCAN single point with band energies, 3 runs (8 atoms, 147 k-points, bands at 42 k-points): 8 to 11 s each on 4 vCPUs (AMD EPYC), summing to 29 s.", "Together these used 5.5 vCPU-minutes."]}}